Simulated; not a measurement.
{"formula": "BaPtIn2", "space_group": "Cmcm", "property": "phonon-limited electrical resistivity", "method": {"name": "Harmonic phonons and their coupling to the electrons by linear response in r²SCAN, without spin–orbit coupling, and then the Boltzmann equation, whose result our own script scales to the converged plasma energy", "program": "dft", "known_error": "In our tests it gave 0.35 to 1.6 times the measured resistivities of 37 compounds, and typically 0.85 times."}, "notes": ["The mesh of phonons stands for a supercell 12 Å wide. The electrons' smearing of 0.4 eV, with which the phonons were calculated, can hide a weak charge-density wave. For the sums over the Fermi surface, the phonons and their coupling were interpolated onto a much denser mesh.", "The resistivity that is given without an axis is the inverse of the conductivity's mean over directions, the mean free path is a mean too, and the plasma energy a root mean square.", "The mean free path isn't scaled to the converged plasma energy, and its convergence with the mesh for the Fermi surface wasn't checked. With an eighth of the points on the mesh for the Fermi surface, the resistivity comes out within 1%, and the wire's differs by under 1%. The full mesh's density of states is within 3% of the converged one. The phonons' own mesh wasn't refined. At q = (0, 0, 0.5), q = (0, 1, 0), q = (0.5, 0.5, 0) and q = (0.5, 0.5, 0.5) in the reciprocal axes of the cell that is given, where a distortion would double the primitive cell, the phonons are merely interpolated, so an instability there could be missed.", "Spin–orbit coupling is left out, which may matter with Pt.", "In our tests on 20 superconductors, λ in r²SCAN was typically 1.5 times the value inferred from experiment."], "values": {"resistivity_300K_microohm_cm": 29, "resistivity_by_axis_300K_microohm_cm": {"a": 30, "b": 37, "c": 24}, "resistivity_rise_300K_percent_per_K": 0.34, "resistivity_77K_microohm_cm": 6.4, "resistivity_of_8nm_wire_along_best_of_three_axes_300K_microohm_cm": 46, "current_weighted_mean_free_path_300K_nm": 8.1, "drude_lifetime_300K_fs": 12, "electronic_thermal_conductivity_by_wiedemann_franz_300K_W_per_m_K": 25, "plasma_energy_eV": 3.8, "plasma_energy_by_axis_eV": {"a": 3.8, "b": 3.5, "c": 4.1}, "root_mean_square_fermi_speed_1e6_m_per_s": 0.61, "states_of_both_spins_at_fermi_level_per_eV_per_atom": 0.4, "electron_phonon_coupling_lambda": 0.36, "transport_electron_phonon_coupling": 0.36, "phonon_energy_below_which_half_of_the_transport_coupling_lies_meV": 8.9, "phonon_energy_below_which_half_of_the_resistivity_at_77K_lies_meV": 8.4}, "structure": {"cell": {"a": 4.531, "b": 11.843, "c": 8.076}, "sites": [["Ba", "4c", 0, 0.0498, 0.25], ["Pt", "4c", 0, 0.7751, 0.25], ["In", "8f", 0, 0.3335, 0.057]], "relaxed_in": "r²SCAN", "starting_structure": "a calculated one from the Materials Project"}, "ground_state": {"method": "r²SCAN", "program": "dft", "energy_above_hull_meV_per_atom": 0, "magnetic_order": "none"}, "notes_on_the_results": {"notes": ["In μΩ cm, the resistivity is 1207 times the transport coupling, λ_tr, over the square of the plasma energy in eV, times 0.99 for how fully 300 K excites the phonons, and times 1.00 for the rest: the current favours the states that scatter least, and the bands change within kT of the Fermi level. The rise with temperature and the value at 77 K are by Ziman's formula, which at 77 K lay 10 to 80% above the full Boltzmann equation in our tests.", "The wire is a square one along c, the best of three directions at right angles, whose walls scatter every electron diffusely. Wires in other directions may differ: in our two tests on cubic metals, they gave up to 7% more in NiAl, and about twice as much in ReO₃."]}, "run_times": {"this_property": ["r²SCAN single point (8 atoms, 48 k-points): 5 s on 4 vCPUs (AMD EPYC 9R45).", "r²SCAN single point (8 atoms, 480 k-points): 17 s on 16 vCPUs (Intel Xeon).", "r²SCAN relaxation (8 atoms, 192 k-points, 6 steps): 17 s on 4 vCPUs (Intel Xeon 6975P-C).", "r²SCAN relaxation (8 atoms, 480 k-points, 5 steps): 14 s on 16 vCPUs (Intel Xeon).", "r²SCAN DFPT electron–phonon coupling with its ground state, Boltzmann resistivity and Eliashberg equations (8 atoms, 162 k-points, 6-point q-mesh, 3,072-point fine k- and q-mesh): 54 min on 60 vCPUs (Intel Xeon).", "Together these used 55 vCPU-hours."]}}